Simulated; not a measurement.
{"formula": "CuMnInSe3", "space_group": "Cm", "property": "magnetic ground state among collinear orders", "method": {"name": "r²SCAN+rVV10", "program": "dft", "known_error": "On insulators without a U in our tests, it told rightly whether a magnet has a net moment or is an antiferromagnet in 124 of 135, missed measured ordered moments by 0.4 μB on average, and gave an order to 9 of 22 that really have none. Its competing phases and elements may have used one too. Put on one zero, their energies agreed within 0.13 meV per atom in nine of ten, but about one magnetic run in fifty ended in another state."}, "notes": ["The moments are spins alone, and a site's is that within a sphere whose radius is about 0.4 of its atom's shortest bond.", "Without a U, the gap in r²SCAN+rVV10 of a compound with moments on an open d shell can be several times too narrow."], "caution": "Some of these results are doubtful; see the notes after them.", "values": {"magnetic_order": "antiferromagnetic", "kind_of_order_is_decided_in_this_method": true, "net_moment_μB_per_formula_unit": 0.0, "site_moments_μB": {"Mn": [4.21, -4.21]}, "list_of_orders": [{"order": "the ground state's order (spins opposed in all of the Mn–Mn pairs at 4.13 Å, none at 5.77 Å and 2/3 at 7.10 Å)", "energy_meV_per_magnetic_atom": -42}, {"order": "spins opposed in all of the Mn–Mn pairs at 4.13 Å, all at 5.77 Å and 1/3 at 7.10 Å", "energy_meV_per_magnetic_atom": -40}, {"order": "spins opposed in none of the Mn–Mn pairs at 4.13 Å, none at 5.77 Å and 2/3 at 7.10 Å", "energy_meV_per_magnetic_atom": -7.1}, {"order": "spins opposed in none of the Mn–Mn pairs at 4.13 Å, all at 5.77 Å and 2/3 at 7.10 Å", "energy_meV_per_magnetic_atom": -6.4}, {"order": "parallel spins", "energy_meV_per_magnetic_atom": 0}]}, "structure": {"cell": {"a": 13.602, "b": 4.104, "c": 5.775, "beta": 115.13}, "sites": [["Cu", "2a", 0, 0, 0], ["Mn", "2a", 0.3407, 0, 0.3521], ["In", "2a", 0.6657, 0, 0.6893], ["Se", "2a", 0.1631, 0, 0.402], ["Se", "2a", 0.4975, 0, 0.7837], ["Se", "2a", 0.8455, 0, 0.1049]], "relaxed_in": "r²SCAN+rVV10", "starting_structure": "a calculated one, made by putting other elements into a structure from the Materials Project or the Crystallography Open Database and relaxing it with the learned potential PET-OMat"}, "ground_state": {"method": "r²SCAN+rVV10", "program": "dft", "energy_above_hull_meV_per_atom": 24}, "notes_on_the_results": {"notes": ["By their coarse meshes of k-points, the list's energies can be several meV off.", "Spins are opposed in all of the Mn–Mn pairs at 4.10 Å and in none at 5.77 Å. The spins form alternating (110) layers, 3.9 Å apart.", "This is the lowest state found from six collinear starts. The list's distances and energies, per Mn, are from rougher runs with fewer k-points, on the structure relaxed from parallel spins. With the two compared states relaxed and with the full k-points, this state lies 43 meV per Mn below parallel spins. In the list, the state at 0 is a metal."]}}